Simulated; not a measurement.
{"formula": "Fe4Rh15Ir", "space_group": "P4/mmm", "property": "orbital make-up of the electronic states", "method": {"name": "r²SCAN, with Löwdin's projections of the states", "program": "our DFT code", "known_error": "In our tests on 61 crystals, our DFT code and VASP agreed within 0.05 eV on a centre and 1 point on a share nine times in ten, but another choice of orbitals often changes a share by 10 to 60% of itself, and typically moves a centre by 0.1 eV, or by 0.3 for an early metal's d and 0.7 for a metal's p."}, "notes": ["Our DFT code projects the states on free atoms' orbitals, made orthogonal by Löwdin's method, and our own script averages over energy, so counts and shares are approximate.", "A shell's centre is the mean energy of the middle 80% of its filled states, over all its element's atoms, and its marks are the means around their 10% and 90% points. Its count includes its share of the bonds, so a formally empty shell has one too.", "Energies are from the Fermi level, and states are counted down to −12 eV. A shell may have gaps between its marks, so its centre is a mean and needn't be a level. Weight in a distant band can pull a mark far out, and the centre too.", "Densities of states are of both spins, and are converged to about 5%, except beside narrow peaks and in dips. Those at the Fermi level are averaged over about 0.1 eV, so beside a steep edge they take in its tail.", "The rest of the states lies in shells that aren't named, such as most elements' outer s, or in no orbital, as between the atoms. Most metals' empty p shells aren't projected on, so their neighbours' counts and shares take in part of that weight.", "These states are calculated without spin–orbit coupling, which would split Ir 5d.", "The remaining notes are on the crystal's structure and ground state.", "r²SCAN puts the magnetic metals Cr, Fe and Co too low in energy beside many of their compounds, so one that has been made can seem unstable, most of all where that element is among its competing phases.", "r²SCAN can give a metal moments that are too large, or that the real one lacks, and can choose the wrong order."], "structure": {"cell": {"a": 3.786, "c": 18.908}, "sites": [["Fe", "2g", 0, 0, 0.2035], ["Fe", "2g", 0, 0, 0.4005], ["Rh", "1c", 0.5, 0.5, 0], ["Rh", "2e", 0, 0.5, 0.5], ["Rh", "2h", 0.5, 0.5, 0.201], ["Rh", "2h", 0.5, 0.5, 0.4002], ["Rh", "4i", 0, 0.5, 0.1005], ["Rh", "4i", 0, 0.5, 0.3006], ["Ir", "1a", 0, 0, 0]], "relaxed_in": "r²SCAN", "starting_structure": "a calculated one from the Alexandria database"}, "values": {"filled_shells": {"Fe 3d": {"electrons_per_atom": 6.4, "centre_eV": -3.69, "lower_mark_eV": -5.5, "upper_mark_eV": -1.1}, "Rh 4d": {"electrons_per_atom": 8.2, "centre_eV": -2.96, "lower_mark_eV": -5.4, "upper_mark_eV": -0.7}, "Ir 5d": {"electrons_per_atom": 7.8, "centre_eV": -3.73, "lower_mark_eV": -6.0, "upper_mark_eV": -0.8}}, "states_at_the_fermi_level_per_eV_per_atom": 0.87, "mean_states_per_eV_per_atom_in_ranges_from_the_fermi_level": {"−1.5 to 0 eV": 1.31, "−0.3 to 0 eV": 0.95, "0 to 0.3 eV": 0.9, "0 to 1.5 eV": 1.11}, "shares_at_the_fermi_level_percent": {"Rh 4d": 74, "Fe 3d": 10, "Ir 5d": 7, "the rest": 9}, "states_at_the_fermi_level_per_eV_per_atom_of_its_element": {"Fe 3d": 0.46, "Rh 4d": 0.86, "Ir 5d": 1.17}}, "ground_state": {"method": "r²SCAN", "program": "our DFT code", "energy_above_hull_meV_per_atom": 21, "magnetic_order": "antiferromagnetic"}, "notes_on_the_results": {"notes": ["Within 1.5 eV of the Fermi level the density of states, per eV and atom and averaged over about 0.1 eV, is highest (1.59) at −0.95 eV. Within 1.5 eV of the Fermi level it is lowest (0.87) at the Fermi level."]}, "run_times": {"this_property": ["Our DFT code, r²SCAN single point with density of states (40 atoms, 243 k-points, 867-point k-mesh for the density of states, spin-polarised): 11 min on 16 vCPUs (AMD EPYC)."]}}